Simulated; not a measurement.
{"formula": "Ir2ZnSi", "space_group": "P4/mmm", "property": "Mössbauer parameters", "of": {"nucleus": "193Ir"}, "method": {"name": "r²SCAN", "program": "dft", "known_error": "These runs use's own PAW data, which differ from the ground state's."}, "notes": ["Spin–orbit coupling is left out, which can move the gradients at and beside Ir. In our tests it moved some heavy elements' by next to nothing, and Bi's in Bi₂Se₃ by over half."], "caution": "The crystal's structure or ground state is in some doubt; see the notes after the results.", "values": {"sites": {"Ir": {"isomer_shift_mm_per_s": -0.7, "quadrupole_splitting_mm_per_s": 1.6, "Vzz_1e21_V_per_m2": 10.4, "asymmetry": 0, "Vzz_axis": "along c"}}}, "structure": {"cell": {"a": 2.863, "c": 6.51}, "sites": [["Ir", "2g", 0, 0, 0.2788], ["Zn", "1c", 0.5, 0.5, 0], ["Si", "1d", 0.5, 0.5, 0.5]], "relaxed_in": "r²SCAN", "starting_structure": "a calculated one from the Alexandria database"}, "ground_state": {"method": "r²SCAN", "program": "dft", "energy_above_hull_meV_per_atom": 45, "magnetic_order": "none"}, "notes_on_the_results": {"notes": ["The parameters are for atoms at rest. Velocities are for the γ ray of 73 keV. The splitting has the sign of eQVzz, for the ground level's tabulated quadrupole moment Q of +751 mb (Stone, IAEA, INDC(NDS)-0833, 2021).", "By Löwdin's projections in the DFT code, Ir's d orbitals hold 8.27 electrons, and dxy + dx²−y² − (dxz + dyz)/2 − dz² is −0.12, with z along the axis of Vzz. These counts move charge from anions to cations, so they compare only between sites with like neighbours, and to about 0.03 electron. A positive imbalance makes Vzz more positive, but uneven p orbitals, which aren't counted, often outweigh it.", "The isomer shift is against Ir metal, from the density at the nucleus by a straight line that is fitted to the measured shifts of 7 sites. So few sites make the known error itself unsure, and five of them are complex ions, which we calculated in salts of our own choice.", "The remaining notes are on the crystal's structure and ground state.", "Learned potentials relaxed some other structures of this formula and put them higher, and DFT didn't calculate them, so one may still be lower."]}, "run_times": {"this_property": ["r²SCAN single point with electric field gradients (4 atoms, 18,816 k-points): 96 s on 4 vCPUs (Intel Xeon).", "r²SCAN single point with electric field gradients on a coarser k-mesh as a check (4 atoms, 7,056 k-points): 17 s on 4 vCPUs (Intel Xeon).", "r²SCAN single point (4 atoms, 3,920 k-points): 19 s on 4 vCPUs (AMD EPYC).", "Together these used 8.8 vCPU-minutes."]}}